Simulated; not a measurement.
{"material": "amorphous Nb₄₅Te₅₅ oxide", "family": "optical oxide films and glasses", "design": {"base": "Te", "second": "Nb", "second_percent": 45, "third": null, "third_percent": 0, "fourth": null, "fourth_percent": 0}, "nominal_atomic_percent": {"Nb": 13.95, "O": 68.99, "Te": 17.05}, "method": "One cell of this glass, which learned potentials quenched from the melt and DFT then relaxed. One cell's values scatter about the glass's. Springs kept the hot anions from pairing. So fast a quench leaves more disorder than a real glass has, and the composition may really crystallise or unmix. VASP then calculated the cells in r²SCAN+rVV10 at one k-point, without spin. A cell counts as relaxed if no force is over 0.15 eV/Å. A learned potential proposes how the ions follow a strain or a field, and directions in which it slides are pinned. That can leave one cell's modulus a fifth too high. The moduli are Voigt's averages, an upper bound. Neighbours are counted within 1.32 times the cation's usual distance to its three nearest anions, and their means are over the cations. The mean bond length averages each kind of bond's median. The formation energy is from the elements' crystals and molecules, whose runs had their own cutoff and k-meshes, with no correction. The electrons' responses are plain r²SCAN's. The spectrum is of independent electrons on a finer mesh, with the empty bands raised by HSE06's shift. Tauc's line is fitted where α is 30,000 to 200,000 per cm, and no gap is given where it ends well below the cells' lowest transitions. The index is at 633 nm, from ε∞ in a finite field, with that spectrum's dispersion.", "check_against_measurements": {"summary": "Against measurements on dense films and bulk glasses of oxides and oxynitrides, this method's mean error, and its root-mean-square error in a change, were: density 1% low and 5% (45 cases); Young's modulus 18% low and 21% (29 cases); index 1% high and 3% (34 cases); dielectric constant κ 3% low and 37% (76 cases); Tauc gap 13% low and 23% (31 cases, and 1 with no value). Over amorphous materials of all sorts, they were 1% high and 2% for 50 bond lengths, and 1% high and 13% for 53 coordination numbers. No formation energy or thermal conductivity was compared.", "properties": {"density": {"bar": "met", "least_change_taken_as_resolved": "12%"}, "Young's modulus": {"bar": "missed, with an error in a change of 21% (23% among films), against a bar of 11% and 64% for predicting no change", "least_change_taken_as_resolved": "26%"}, "refractive index": {"bar": "missed, with an error in a change of 4.1% among films, against a bar of 3.5% and 19% for predicting no change", "least_change_taken_as_resolved": "7%"}, "dielectric constant κ": {"bar": "missed, with an error in a change of 37% (45% among films), against a bar of 15% and 90% for predicting no change", "least_change_taken_as_resolved": "57%"}, "Tauc gap": {"bar": "missed, with an error in a change of 23%, against a bar of 9% and 39% for predicting no change", "least_change_taken_as_resolved": "26%"}, "mean bond length": {"bar": "missed, with an error in a change of 2.7% among films, against a bar of 2% and 22% for predicting no change", "least_change_taken_as_resolved": "4%"}, "mean coordination number": {"bar": "missed, with an error in a change of 13% (15% among films), against a bar of 10% and 69% for predicting no change", "least_change_taken_as_resolved": "17%"}}}, "atoms_in_the_cell": {"Nb": 14, "O": 69, "Te": 17}, "density_g_per_cm3": 4.702, "youngs_modulus_gpa": 49.147, "mean_coordination": 4.677, "mean_bond_length_angstrom": 1.956, "formation_energy_ev_per_atom": -1.951, "bulk_modulus_gpa": 32.279, "shear_modulus_gpa": 19.718, "failures": [], "structure_from_the_learned_potential": {"cubic_cell_side_angstrom": 11.701, "positions_angstrom": {"Nb": [[4.918, 2.421, 0.576], [0.628, 7.236, 5.296], [4.146, 8.71, 1.446], [1.257, 10.103, 9.875], [6.075, 5.784, 1.79], [10.144, 10.131, 5.081], [1.916, 10.224, 4.018], [8.477, 8.159, 0.788], [6.17, 11.305, 7.8], [6.115, 10.724, 11.699], [6.565, 3.314, 3.82], [1.575, 3.849, 0.158], [7.022, 10.195, 3.808], [11.367, 10.169, 1.607]], "O": [[5.642, 4.438, 0.526], [9.789, 0.42, 5.265], [3.386, 9.949, 2.603], [6.299, 1.633, 7.525], [2.66, 11.405, 10.222], [6.268, 11.342, 4.951], [0.131, 6.544, 9.829], [0.836, 11.612, 2.656], [5.934, 10.261, 1.834], [4.96, 2.195, 4.461], [6.019, 2.682, 10.462], [5.013, 0.674, 11.634], [7.612, 6.447, 0.937], [8.055, 11.282, 7.566], [4.746, 5.141, 9.68], [3.351, 3.061, 11.458], [5.731, 8.775, 4.4], [0.45, 5.42, 0.545], [2.644, 0.587, 4.17], [4.504, 9.618, 11.508], [7.451, 9.29, 11.43], [2.082, 8.452, 10.156], [0.756, 5.84, 4.177], [0.52, 10.551, 5.174], [2.54, 6.014, 10.934], [8.668, 3.217, 9.055], [4.845, 4.707, 3.139], [1.568, 3.938, 6.959], [0.696, 10.295, 0.021], [2.635, 7.723, 1.164], [7.276, 4.885, 2.978], [7.961, 8.71, 2.421], [5.621, 9.594, 7.119], [5.09, 7.075, 11.665], [3.629, 1.778, 1.983], [2.58, 3.659, 4.383], [8.333, 9.647, 5.082], [0.584, 6.619, 7.07], [5.117, 7.306, 2.408], [3.55, 10.317, 5.309], [6.444, 3.848, 5.672], [11.021, 4.543, 8.25], [6.234, 10.964, 9.566], [0.46, 1.813, 4.978], [1.588, 10.261, 7.962], [10.754, 8.247, 5.182], [1.905, 1.508, 8.16], [7.628, 0.27, 0.177], [0.854, 9.185, 2.742], [2.458, 4.398, 1.877], [10.642, 2.001, 3.001], [10.259, 10.27, 3.302], [10.647, 1.845, 7.625], [10.315, 8.719, 1.005], [6.505, 4.304, 8.154], [4.233, 0.137, 7.887], [11.04, 9.116, 9.56], [10.529, 10.438, 7.228], [6.185, 2.31, 2.083], [1.116, 3.791, 9.955], [8.665, 8.847, 8.585], [11.649, 11.675, 9.284], [10.202, 11.659, 0.999], [9.286, 7.143, 10.75], [0.617, 2.491, 0.753], [8.017, 11.615, 2.857], [2.106, 8.308, 4.851], [3.612, 5.579, 5.841], [8.141, 2.432, 4.08]], "Te": [[8.732, 1.02, 1.532], [6.529, 4.436, 10.136], [0.522, 0.147, 7.434], [10.543, 2.881, 9.183], [1.165, 5.232, 8.465], [9.418, 10.578, 8.794], [10.079, 7.465, 9.114], [3.401, 1.136, 9.236], [4.073, 6.899, 10.13], [2.998, 5.322, 3.416], [4.482, 8.769, 5.808], [10.198, 2.188, 4.889], [0.991, 7.142, 11.591], [7.483, 3.028, 7.135], [1.025, 1.763, 3.09], [3.307, 3.783, 6.174], [4.413, 0.742, 3.397]]}}, "structure_relaxed_by_dft": {"cubic_cell_side_angstrom": 11.733, "positions_angstrom": {"Nb": [[4.927, 2.451, 0.585], [0.651, 7.267, 5.317], [4.159, 8.715, 1.461], [1.258, 10.147, 9.921], [6.086, 5.793, 1.793], [10.154, 10.122, 5.118], [1.918, 10.27, 4.022], [8.501, 8.15, 0.787], [6.179, 11.354, 7.884], [6.129, 10.763, 0.005], [6.575, 3.298, 3.816], [1.568, 3.866, 0.156], [7.024, 10.185, 3.764], [11.384, 10.187, 1.625]], "O": [[5.681, 4.431, 0.505], [9.833, 0.401, 5.302], [3.388, 9.944, 2.613], [6.28, 1.613, 7.516], [2.652, 11.467, 10.281], [6.236, 11.397, 4.799], [0.154, 6.578, 9.85], [0.843, 11.651, 2.655], [5.96, 10.285, 1.859], [4.963, 2.184, 4.457], [6.0, 2.689, 10.472], [5.024, 0.676, 11.69], [7.619, 6.438, 0.914], [8.071, 11.347, 7.622], [4.758, 5.183, 9.698], [3.361, 3.104, 11.511], [5.703, 8.798, 4.429], [0.468, 5.466, 0.546], [2.636, 0.604, 4.141], [4.539, 9.621, 11.55], [7.47, 9.311, 11.51], [2.096, 8.501, 10.184], [0.784, 5.859, 4.211], [0.53, 10.551, 5.187], [2.553, 6.046, 10.958], [8.731, 3.262, 9.027], [4.815, 4.705, 3.087], [1.641, 3.981, 6.999], [0.671, 10.322, 0.018], [2.645, 7.731, 1.155], [7.268, 4.889, 2.993], [7.969, 8.683, 2.428], [5.649, 9.708, 7.073], [5.09, 7.062, 11.712], [3.641, 1.832, 1.995], [2.607, 3.688, 4.422], [8.337, 9.68, 5.083], [0.633, 6.649, 7.085], [5.153, 7.331, 2.417], [3.554, 10.369, 5.306], [6.405, 3.855, 5.689], [11.102, 4.577, 8.244], [6.275, 10.975, 9.65], [0.473, 1.796, 4.99], [1.603, 10.303, 7.992], [10.787, 8.269, 5.234], [1.926, 1.47, 8.156], [7.647, 0.265, 0.206], [0.86, 9.21, 2.749], [2.385, 4.375, 1.925], [10.672, 1.968, 3.058], [10.315, 10.29, 3.337], [10.706, 1.896, 7.585], [10.334, 8.727, 1.048], [6.46, 4.238, 8.185], [4.244, 0.112, 8.013], [11.085, 9.14, 9.58], [10.541, 10.455, 7.245], [6.204, 2.303, 2.092], [1.147, 3.828, 9.975], [8.713, 8.876, 8.604], [11.683, 11.722, 9.278], [10.207, 11.663, 1.012], [9.335, 7.197, 10.771], [0.606, 2.501, 0.728], [8.092, 11.598, 2.855], [2.137, 8.328, 4.865], [3.65, 5.617, 5.848], [8.136, 2.428, 4.14]], "Te": [[8.757, 0.998, 1.551], [6.518, 4.437, 10.14], [0.557, 0.132, 7.452], [10.587, 2.911, 9.144], [1.193, 5.261, 8.48], [9.444, 10.609, 8.803], [10.135, 7.502, 9.142], [3.385, 1.158, 9.295], [4.084, 6.924, 10.179], [2.984, 5.327, 3.409], [4.474, 8.832, 5.837], [10.259, 2.159, 4.951], [1.003, 7.168, 11.614], [7.439, 3.025, 7.11], [1.009, 1.767, 3.104], [3.361, 3.832, 6.189], [4.41, 0.755, 3.378]]}}, "run_times": ["melt and quench on the learned potential PET-MAD-S 1.6 (with VASP's single points, to correct its pressure), 6 runs (100 atoms): 7,843 to 10,471 s each on 4 vCPUs (AMD EPYC).", "r²SCAN+rVV10 relaxation in VASP, 6 runs (100 atoms): 884 to 2,819 s each on 16 vCPUs (AMD EPYC).", "r²SCAN response to a field in VASP, 4 runs (100 atoms): 1,398 to 3,571 s each on 16 vCPUs (AMD EPYC, Intel Xeon).", "r²SCAN+rVV10 force constants in VASP, 4 runs (100 atoms): 733 to 999 s each on 16 vCPUs (AMD EPYC).", "r²SCAN+rVV10 elastic constants in VASP, 5 runs (100 atoms): 1,028 to 1,475 s each on 16 vCPUs (AMD EPYC, Intel Xeon).", "HSE06 levels in VASP, 4 runs (100 atoms): 266 to 352 s each on 16 vCPUs (AMD EPYC, Intel Xeon).", "r²SCAN optical spectrum in VASP, 4 runs (100 atoms): 853 to 1,168 s each on 16 vCPUs (AMD EPYC).", "r²SCAN response to a field in VASP (again, by damped steps, as the Born charges had missed their sum rule) (100 atoms): 6,060 s on 16 vCPUs (AMD EPYC).", "r²SCAN+rVV10 elastic constants in VASP, with no result: 1,831 s on 16 vCPUs (AMD EPYC)."]}